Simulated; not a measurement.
{"formula": "Ba2CdIrO6", "space_group": "Fm-3m", "property": "relaxed structure and formation energy", "method": {"name": "r²SCAN", "program": "dft", "known_error": "On oxides and halides in our tests, it missed measured formation enthalpies by 0.07 eV per atom and volumes by 1% on average. Its competing phases and elements may have used any of our builds. Put on one zero, their energies agreed within 0.13 meV per atom in nine of ten, but about one magnetic run in fifty ended in another state."}, "notes": ["A learned potential took the relaxation's first steps, and DFT finished it. No distortion of lower symmetry was looked for, except any that an order of spins or orbitals brings, so the crystal may be unstable against one.", "The values with spin–orbit coupling rest on a further run, with no atom moved and the spins started along c. All the others leave it out.", "The hull is built from a list of measured and predicted phases of these elements, in the same method. Most of those were relaxed by a learned potential and then loosely by DFT, which in a few left the potential's cell as it was.", "In our tests the cohesive energies of 22 transition metals missed by 0.4 eV per atom on average, and a compound carries its elements' errors in proportion.", "The formation energy is relative to bcc Ba, hcp Cd, fcc Ir and O₂ molecules.", "Our list of phases has no other structure of this formula, so none was compared.", "Its gap is called direct or indirect in the zone of the magnetic cell, which is twice as large as the crystal's primitive cell and folds its bands.", "With spin–orbit coupling a gap in r²SCAN is usually too narrow, so it needn't be nearer the real one than the gap without.", "The magnetic orders were compared without spin–orbit coupling, which is strong on Ir, and can change which is lowest.", "r²SCAN can choose the wrong magnetic order, or give one to a crystal that really has none."], "caution": "Some of these results are doubtful; see the notes after them.", "values": {"formation_energy_eV_per_atom": -1.94, "energy_above_hull_meV_per_atom": 0, "cohesive_energy_eV_per_atom": 4.87, "band_gap_eV": 0.86, "gap_is_direct": false, "least_direct_gap_eV": 0.97, "density_g_per_cm3": 7.76, "volume_Å3_per_atom": 14.46, "magnetic_order": "antiferromagnetic", "kind_of_order_is_decided_in_this_method": true, "net_moment_μB_per_formula_unit": 0.0, "formation_energy_with_spin_orbit_eV_per_atom": -1.947, "band_gap_with_spin_orbit_eV": 0.68, "dimensions_of_bonding": 3, "is_polar": false, "nearest_neighbours_Å": {"Ir–O": 1.93, "Cd–O": 2.24, "Ba–O": 2.95}, "neighbours": {"Ba": "12 O at 2.95 Å [BaO₁₂ cuboctahedron]", "Cd": "6 O at 2.24 Å [CdO₆ octahedron]", "Ir": "6 O at 1.93 Å [IrO₆ octahedron]", "O": "1 Ir at 1.93 Å, 1 Cd at 2.24 Å (Ir–O–Cd 180°) and 4 Ba at 2.95 Å"}, "shortest_distances_of_other_pairs_Å": {"Ba–Cd": 3.61, "Ba–Ir": 3.61}, "lowest_mixture_of_other_formulas": [{"formula": "Ba2IrO5", "space_group": "Pnma", "share_of_atoms": 0.8, "formation_energy_eV_per_atom": -2.066, "structure_is_from": "Alexandria"}, {"formula": "CdO", "space_group": "Fm-3m", "share_of_atoms": 0.2, "formation_energy_eV_per_atom": -1.257, "structure_is_from": "the Materials Project"}], "energy_above_that_mixture_meV_per_atom": -35}, "structure": {"cell": {"a": 8.332}, "sites": [["Ba", "8c", 0.25, 0.25, 0.25], ["Cd", "4a", 0, 0, 0], ["Ir", "4b", 0.5, 0.5, 0.5], ["O", "24e", 0.2685, 0, 0]], "relaxed_in": "r²SCAN", "before_relaxation": {"source": "a calculated one from the Alexandria database", "space_group": "Fm-3m", "cell": {"a": 8.449}, "sites": [["Ba", "8c", 0.25, 0.25, 0.25], ["Cd", "4a", 0, 0, 0], ["Ir", "4b", 0.5, 0.5, 0.5], ["O", "24e", 0.2685, 0, 0]]}}, "notes_on_the_results": {"notes": ["Through its 12 O, Ba shares faces with 6 Ba, 4 Cd and 4 Ir, and corners with 12 Ba. Through its 6 O, Cd shares faces with 8 Ba, and corners with 6 Ir. Through its 6 O, Ir shares faces with 8 Ba, and corners with 6 Cd.", "The relaxed crystal is itself among the listed phases, one from Alexandria.", "Without a U, the gap in r²SCAN of a compound with moments on an open d shell can be several times too narrow."]}, "run_times": {"relaxation_and_ground_state": ["The learned potential PET-MAD, first guess at the structure, which DFT may not use (10 atoms): 13 s on 4 vCPUs (Intel Xeon).", "r²SCAN single point, 10 runs: from 5 s (10 atoms, 5×5×5 k-mesh, light settings) to 23 s (20 atoms, 64 k-points, spin-polarised, light settings) on 4 vCPUs, summing to 1.8 min.", "r²SCAN single point (20 atoms, 150 k-points, spin-polarised): 10 s on 16 vCPUs (AMD EPYC).", "r²SCAN relaxation (10 atoms, 5×5×5 k-mesh, spin-polarised, 5 steps): 16 s on 4 vCPUs (Intel Xeon).", "r²SCAN single point with band energies, 3 runs (20 atoms, 150 k-points, spin-polarised): from 12 s (bands at 7 k-points) to 18 s (bands at 68 k-points) on 16 vCPUs (AMD EPYC), summing to 43 s.", "r²SCAN single point with band energies (20 atoms, 36 k-points, bands at 9 k-points, spin-polarised): 17 s on 4 vCPUs (AMD EPYC).", "r²SCAN+SOC single point with band energies, 2 runs (20 atoms, 36 k-points): 23 s (bands at 9 k-points) and 23 s (with a search for the band edges over many further k-points) on 16 vCPUs (AMD EPYC).", "Together these used 37 vCPU-minutes."]}}